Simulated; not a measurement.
{"formula": "Mg2B2O5", "space_group": "P2_1/c", "property": "electronic permittivity and Born charges", "method": {"name": "HSE06 perturbation theory, with the ions held, on the structure from r²SCAN", "program": "dft", "known_error": "In our tests of HSE06 on 19 crystals without moments, the electronic permittivity was typically 2% from the measured one, and at worst 35% too low."}, "notes": ["The indices and the reflectance, at normal incidence, hold well below the gap and above the vibrations, and the polarisability is by Clausius and Mossotti's relation. A single permittivity is a mean over directions, and the single index and the reflectance follow from the mean electronic permittivity. The principal indices are listed lowest first, and the birefringence is their spread.", "Tensors have x along a and y in the plane of a and b, and a Born tensor is that of the atom at its site's listed position, with a row for each direction of the field. An element's sites are numbered in the structure's order.", "The structure's stability wasn't tested in HSE06.", "The remaining notes are on the crystal's structure and ground state.", "The gap in r²SCAN is typically 20 to 30% too narrow, by our tests."], "values": {"electronic_permittivity": 2.64, "refractive_index": 1.63, "principal_refractive_indices": [1.589, 1.633, 1.654], "birefringence": 0.065, "reflectance_below_the_gap": 0.057, "electronic_polarisability_Å3_per_formula_unit": 7.21, "electronic_permittivity_tensor": [[2.68, 0, 0.03], [0, 2.53, 0], [0.03, 0, 2.72]], "born_charges_e": [{"site": "Mg1", "mean": 2.18, "tensor": [[2.23, 0.01, 0.02], [0.08, 2.08, -0.04], [0.04, -0.01, 2.22]]}, {"site": "Mg2", "mean": 2.12, "tensor": [[2.05, -0.01, 0.1], [-0.02, 2.09, 0.07], [0.16, 0.04, 2.21]]}, {"site": "B1", "mean": 2.15, "tensor": [[2.21, -0.61, 0.31], [-0.65, 1.53, 0.2], [0.03, 0.34, 2.71]]}, {"site": "B2", "mean": 2.12, "tensor": [[2.7, 0.41, -0.07], [0.37, 1.19, -0.39], [0.19, -0.35, 2.47]]}, {"site": "O1", "mean": -1.72, "tensor": [[-1.81, 0.12, -0.56], [0.14, -1.36, 0.1], [-0.46, 0.05, -1.99]]}, {"site": "O2", "mean": -1.75, "tensor": [[-1.42, -0.08, 0.18], [-0.08, -1.44, 0.23], [0.17, 0.3, -2.39]]}, {"site": "O3", "mean": -1.72, "tensor": [[-1.6, -0.01, -0.25], [-0.04, -1.34, -0.14], [-0.37, -0.15, -2.21]]}, {"site": "O4", "mean": -1.7, "tensor": [[-2.01, -0.62, 0.51], [-0.62, -1.34, 0.28], [0.55, 0.31, -1.74]]}, {"site": "O5", "mean": -1.68, "tensor": [[-2.35, -0.19, -0.26], [-0.2, -1.4, -0.02], [-0.31, 0.01, -1.28]]}]}, "measured": ["Measured: refractive index 1.639 (suanite, at 589 nm, biaxial crystal)."], "structure": {"cell": {"a": 9.19, "b": 3.112, "c": 12.324, "beta": 104.39}, "sites": [["Mg", "4e", 0.1026, 0.2138, 0.1863], ["Mg", "4e", 0.3546, 0.707, 0.1049], ["B", "4e", 0.1693, 0.1531, 0.4396], ["B", "4e", 0.3569, 0.7254, 0.8407], ["O", "4e", 0.0538, 0.213, 0.3478], ["O", "4e", 0.1801, 0.2218, 0.0465], ["O", "4e", 0.2584, 0.7242, 0.2384], ["O", "4e", 0.3004, 0.5744, 0.9307], ["O", "4e", 0.4952, 0.198, 0.1374]], "relaxed_in": "r²SCAN", "starting_structure": "a measured one from the Crystallography Open Database"}, "ground_state": {"method": "r²SCAN", "program": "dft", "energy_above_hull_meV_per_atom": 0, "magnetic_order": "none"}, "run_times": {"this_property": ["HSE06 single point (36 atoms, 15 k-points): 19 s on 16 vCPUs (AMD EPYC).", "HSE06 DFPT permittivity and Born charges with their ground state (36 atoms, 15 k-points, further k-points of its own for the field's response): 1.9 min on 16 vCPUs (AMD EPYC).", "Together these used 36 vCPU-minutes."]}}